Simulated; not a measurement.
{"formula": "V12CoSn3", "space_group": "Pmmm", "property": "altermagnetism and spin splitting", "method": {"name": "r²SCAN", "program": "dft", "known_error": "Its classing of a given order agreed with a second analysis for all 137 antiferromagnets in our tests, so it is as sure as the calculated order and structure."}, "notes": ["The values leave out spin–orbit coupling.", "The remaining notes are on the crystal's structure and ground state.", "r²SCAN puts the magnetic metals Cr, Fe and Co too low in energy beside many of their compounds, so one that has been made can seem unstable, most of all where that element is among its competing phases.", "r²SCAN can give a metal moments that are too large, or that the real one lacks, and can choose the wrong order."], "caution": "The crystal's structure or ground state is in some doubt; see the notes after the results.", "values": {"is_altermagnet": false, "largest_spin_moment_within_a_sphere_μB": 1.48}, "structure": {"cell": {"a": 4.907, "b": 4.887, "c": 9.772}, "sites": [["V", "2m", 0, 0.2658, 0], ["V", "2n", 0, 0.2465, 0.5], ["V", "2s", 0.5, 0, 0.1131], ["V", "2s", 0.5, 0, 0.3676], ["V", "4x", 0.2588, 0.5, 0.2335], ["Co", "1f", 0.5, 0.5, 0], ["Sn", "1h", 0.5, 0.5, 0.5], ["Sn", "2q", 0, 0, 0.2471]], "relaxed_in": "r²SCAN", "starting_structure": "a guess, made by putting other elements into a known structure and scaling its cell"}, "ground_state": {"method": "r²SCAN", "program": "dft", "energy_above_hull_meV_per_atom": 63, "magnetic_order": "antiferromagnetic"}, "notes_on_the_results": {"notes": ["In the calculated order, spins are parallel out to 2.37 Å, and opposed in all of the V2–V2 pairs at 2.41 Å and in all at 2.48 Å. That leaves out the V atoms with smaller moments. An element's sites are numbered as they come in the structure. The real crystal's pattern can be another.", "It isn't an altermagnet, since a translation takes one spin's atoms to the other's, which makes the two spins' bands the same at every k-point. None of the orders that were searched is one.", "The remaining notes are on the crystal's structure and ground state.", "In its magnetic order, a distortion shifts atoms by up to 0.02 Å, which is averaged out in the structure that is given."]}}